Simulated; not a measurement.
{"formula": "Hf6PtZn5", "space_group": "Immm", "property": "orbital make-up of the electronic states", "method": {"name": "r²SCAN, with Löwdin's projections of the states", "program": "our DFT code", "known_error": "In our tests on 61 crystals, our DFT code and VASP agreed within 0.05 eV on a centre and 1 point on a share nine times in ten, but another choice of orbitals often changes a share by 10 to 60% of itself, and typically moves a centre by 0.1 eV, or by 0.3 for an early metal's d and 0.7 for a metal's p."}, "notes": ["Our DFT code projects the states on free atoms' orbitals, made orthogonal by Löwdin's method, and our own script averages over energy, so counts and shares are approximate.", "A shell's centre is the mean energy of the middle 80% of its filled states, over all its element's atoms, and its marks are the means around their 10% and 90% points. Its count includes its share of the bonds, so a formally empty shell has one too.", "In our tests against measurement (in arXiv:1505.05245 and arXiv:2007.11150), r²SCAN put the d states of Zn and Cd 1.6 to 3.2 eV too high.", "Energies are from the Fermi level, and states are counted down to −12 eV, or −17 for Hf 5d and Zn 3d. A shell may have gaps between its marks, so its centre is a mean and needn't be a level. Weight in a distant band can pull a mark far out, and the centre too.", "Densities of states are of both spins, and are converged to about 5%, except beside narrow peaks and in dips. Those at the Fermi level are averaged over about 0.1 eV, so beside a steep edge they take in its tail.", "The rest of the states lies in shells that aren't named, such as most elements' outer s, or in no orbital, as between the atoms. Most metals' empty p shells aren't projected on, so their neighbours' counts and shares take in part of that weight.", "These states are calculated without spin–orbit coupling, which would split Hf 5d and Pt 5d."], "values": {"filled_shells": {"Hf 5d": {"electrons_per_atom": 3.5, "centre_eV": -2.37, "lower_mark_eV": -5.8, "upper_mark_eV": -0.4}, "Pt 5d": {"electrons_per_atom": 8.8, "centre_eV": -4.35, "lower_mark_eV": -5.2, "upper_mark_eV": -2.6}, "Zn 3d": {"electrons_per_atom": 9.9, "centre_eV": -7.69, "lower_mark_eV": -7.9, "upper_mark_eV": -7.5}}, "states_at_the_fermi_level_per_eV_per_atom": 0.67, "mean_states_per_eV_per_atom_in_ranges_from_the_fermi_level": {"−1.5 to 0 eV": 0.59, "−0.3 to 0 eV": 0.51, "0 to 0.3 eV": 0.64, "0 to 1.5 eV": 0.75}, "shares_at_the_fermi_level_percent": {"Hf 5d": 74, "Pt 5d": 13, "Zn 3d": 1, "the rest": 12}, "states_at_the_fermi_level_per_eV_per_atom_of_its_element": {"Hf 5d": 1.0, "Pt 5d": 1.04, "Zn 3d": 0.014}}, "structure": {"cell": {"a": 4.677, "b": 6.466, "c": 14.103}, "sites": [["Hf", "4g", 0, 0.2512, 0], ["Hf", "8l", 0, 0.2495, 0.3332], ["Pt", "2b", 0, 0.5, 0.5], ["Zn", "2c", 0.5, 0.5, 0], ["Zn", "4i", 0, 0, 0.1698], ["Zn", "4j", 0.5, 0, 0.3326]], "relaxed_in": "r²SCAN", "starting_structure": "a calculated one from the Alexandria database"}, "ground_state": {"method": "r²SCAN", "program": "our DFT code", "energy_above_hull_meV_per_atom": 71, "magnetic_order": "none"}, "notes_on_the_results": {"notes": ["Within 1.5 eV of the Fermi level the density of states, per eV and atom and averaged over about 0.1 eV, is highest (0.99) at +0.70 eV. Within 1.5 eV of the Fermi level it is lowest (0.38) at −0.30 eV."]}, "run_times": {"this_property": ["Our DFT code, r²SCAN single point with density of states (12 atoms, 8×8×8 k-mesh, 15×15×15 k-mesh for the density of states): 3.1 min on 16 vCPUs (Intel Xeon)."]}}